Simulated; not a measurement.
{"formula": "C4H8Br4Si", "space_group": "P-42_1c", "property": "spin–orbit splittings at the band edges", "method": {"name": "r²SCAN with spin–orbit coupling", "program": "dft", "known_error": "In our tests on 11 semiconductors with no atom heavier than tellurium, r²SCAN's split-off energies were typically 5% under the measured ones (in Carrier and Wei, arXiv:cond-mat/0403409), while its gaps are usually too narrow, and its spin splittings have had only one test against measurement (Sakano et al., arXiv:1205.3005)."}, "notes": ["The bands, and so the gap, were made self-consistent with spin–orbit coupling, with no atom moved.", "Coordinates of k are in the reciprocal axes of the conventional cell.", "The remaining notes are on the crystal's structure and ground state.", "In a crystal of molecules, the gap in r²SCAN+rVV10 was typically 35 to 45% narrower than by G₀W₀ in our tests."], "caution": "Some of these results are doubtful; see the notes after them.", "values": {"r²SCAN_gap_without_the_coupling_eV": 4.56, "r²SCAN_gap_with_the_coupling_eV": 4.51, "valence_top_at": "Γ", "conduction_bottom_at": "near k = (0, 0, 0.37)", "valence_spin_splitting_meV": 0, "valence_spin_splitting_coefficient_α_eV_Å": "under 0.05", "conduction_spin_splitting_meV": 0}, "structure": {"cell": {"a": 8.61, "c": 6.714}, "sites": [["Si", "2a", 0, 0, 0], ["C", "8e", 0.0969, 0.1501, 0.1592], ["H", "8e", 0.0194, 0.2015, 0.2692], ["H", "8e", 0.1518, 0.2415, 0.0721], ["Br", "8e", 0.055, 0.733, 0.6876]], "relaxed_in": "r²SCAN+rVV10", "starting_structure": "a measured one from the Crystallography Open Database"}, "ground_state": {"method": "r²SCAN+rVV10", "program": "dft", "energy_above_hull_meV_per_atom": 270, "magnetic_order": "none"}, "notes_on_the_results": {"notes": ["Without the coupling, the valence edge at Γ has three levels within 133 meV. With it, the second pair of levels there lies 45 meV lower than the first, and the third 164 meV lower. The closest fit to one threefold level has a split-off energy of 70 meV. That doesn't count as a value, since without the coupling another level lies only 89 meV beyond them, and may be among those pairs.", "Without the coupling, the conduction edge isn't a threefold level that lies clear of the other bands, so it gets no split-off energy.", "Spins at the valence edge: the band's two branches lie within 1 meV of each other. Near Γ they have no splitting that is linear in k, or one with a coefficient under 0.05 eV Å. The fit gives about 0.012, which is too small to be resolved here.", "Spins at the conduction edge: the band's two branches lie within 1 meV of each other. The edge lies 0.117 Å⁻¹ from Z, where time reversal makes them meet, and 50 meV lower than the band there. That is more than the splitting, so the edge has been moved by something else, and no linear coefficient describes it."]}, "run_times": {"this_property": ["r²SCAN single point, 2 runs (34 atoms): 16 s (24 k-points) and 31 s (72 k-points) on 4 vCPUs (Intel Xeon).", "r²SCAN single point with band energies, 2 runs (34 atoms, 24 k-points): 7 s (bands at 34 k-points) and 7 s (bands at 33 k-points) on 16 vCPUs (AMD EPYC).", "r²SCAN+SOC single point with band energies (34 atoms, 24 k-points, with a search for the band edges over many further k-points): 39 s on 16 vCPUs (AMD EPYC).", "Together these used 17 vCPU-minutes."]}}